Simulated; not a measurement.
{"title": "Dissociative adsorption, on bare Ir(111): CoCp(CO)₂ dissociates at its bond to CO", "sort": "dissociative adsorption", "process": "Steps of this sort occur in chemical vapour and atomic layer deposition. These molecules and this surface are one of many combinations that were calculated for comparison, and need not be a working process.", "equation": "CoCp(CO)₂ → Co(C₅H₅)(CO)* + CO*", "notation": "A star marks what is bound to the surface. Cp is cyclopentadienyl and CO is carbonyl.", "surface": "bare Ir(111)", "molecules": ["CoCp(CO)₂, dicarbonyl(cyclopentadienyl)cobalt"], "series": [{"series": "on several surfaces: CoCp(CO)₂ dissociates at its bond to CO", "what_changes": "the surface", "here": "bare Ir(111)"}, {"series": "on bare Ir(111): CoCp(CO)₂ loses one CO after another, the first as it arrives from the gas", "what_changes": "the number of ligands already lost", "here": 0}], "method": {"slab": "The slab was cut from the bulk crystal, with 4 atomic layers. The lowest 2 are held at the bulk's places. The cell has r²SCAN+rVV10's own lattice constants. For this record DFT relaxed all but the 32 held atoms of the slab's 64 (Ir₆₄), in a periodic cell of 10.84 by 10.84 Å at 120° (1.02 nm²) that is 27.5 Å high.", "dft": "Plane-wave PAW DFT in our DFT code, with a cutoff of 570 eV (around which the plane waves fade out), a 3×3 mesh of k-points shifted from Γ by 0.5 and 0.5 of a step, Gaussian smearing of 0.2 eV and a dipole correction. Each gas is one molecule in a box, at the same cutoff. Structures were converged on r²SCAN+rVV10's own forces, to 0.03 eV/Å unless a doubt says otherwise, by our optimiser, in which a learned potential only chooses the next point. Each energy is then a single point with a search for lower electronic states, magnetic ones included. The values in rev-vdW-DF2 and RPBE are such single points on r²SCAN+rVV10's structures, and not those methods' own minima or saddles. RPBE has no dispersion term, so can put a state that dispersion binds, as it does a large adsorbed molecule, far too high.", "search": "Paths were searched with the potential PET-MAD (PET-MAD-S 1.6, learned from r²SCAN without spin), with D3(BJ) added. From 4 choices of reacting atoms it relaxed 224 poses with the bonds half made, tried to climb from 32 of them to saddles, and drove the bonds from 20 other starts, and found 48 paths, repeats included. The choices were of these sorts: over one Ir atom; with the molecule's Co brought to an Ir atom bonded to nine Ir, and its C to an Ir atom bonded to nine Ir. A second learned potential made 102 further searches for saddles and relaxed 200 poses of the adsorbed gas. One of the lowest paths was then tried in DFT. A lower path, or another reaction altogether, may exist. Any barrier between the gas and the path's start wasn't searched for in DFT.", "zero_point_terms": "They are harmonic, from the vibrations of 17 atoms at and around the reacting bonds, with all the others held. Each is for r²SCAN+rVV10's own states, and needn't suit a method whose value is between others.", "warnings": "The optimiser's points go through the program's interface for dynamics, which can warn of a trajectory's energy whenever the search jumps to an unrelated structure. A real change of electronic state at a given structure shows against its single point, and is then listed as a doubt."}, "known_errors": ["This sort of step missed our check against measurements. Against 10 barriers from the gas to the dissociation of H₂, CH₄ and NH₃ on elemental metals, derived from experiments, r²SCAN+rVV10 was off by 0.34 eV on average (55% of their mean size), and too low in 9. Of 24 differences over 0.3 eV between those cases, r²SCAN+rVV10 had the right sign in 24, and was off by 0.26 eV (35%) on average. Most of the references are for a rigid face, where ours relaxes. That of H₂ on Ru is on the way in from the gas, where ours is a later saddle. No precursor was checked.", "In 97 random steps of this kind, searched with one potential, a second search with twice the tries found a path more than 0.1 eV lower, or one with no barrier, in 16, where barriers averaged 0.9 eV. Three slower ones hadn't ended, and neither search can find a mechanism that wasn't among its routes.", "On our structures, mostly of non-metals, VASP's single points repeated 133 of r²SCAN+rVV10's barriers to 0.008 eV on average (1% of their mean size), and 159 reaction energies to 0.012 eV (1%). A finer k-mesh moved such values by under 0.01 eV on average (under 1%), and by 0.17 eV at most.", "Energies are electronic ones, extrapolated to no smearing, with no zero-point, thermal or entropy terms and no spin–orbit coupling. They hold for this slab and coverage, and the slab's size wasn't varied for this case."], "doubts": ["Some of these results are doubtful; see the notes after them."], "reacting_bonds": {"site_and_mechanism": "with the molecule's Co brought to an Ir atom bonded to nine Ir, and its C to an Ir atom bonded to nine Ir (as the search began, since a pair that it drew together doesn't meet on the path)", "bonds_to_break": ["Co65–C78"], "pairs_that_the_search_drew_together": ["Co65–Ir52", "C78–Ir51"]}, "outcome": "No barrier was found along this path. DFT followed it downhill to the reacted state. It starts 0.77 eV below the reactants apart, with the gas's nearest atom 3.5 Å from one of the surface's.", "values": [{"quantity": "barrier from the path's start to its end", "definition": "No saddle was found, in r²SCAN+rVV10. The other methods didn't test that.", "eV": {"r²SCAN+rVV10": 0.0}}, {"quantity": "reaction energy, with further reactions", "definition": "The energy of the path's end less that of the reactants apart. It's negative where the step releases energy. The product is the minimum in which this path ends, and may not be the lowest. It isn't that of the equation as written, since other bonds have changed too (in the path's end, Ir49–Co65, Ir53–C76, Ir61–Co65 and Ir64–Co65 formed, and Co65–C76 parted).", "eV": {"r²SCAN+rVV10": -4.43, "rev-vdW-DF2": -3.65, "RPBE": -2.17}, "agreement": "The slab's 2 methods with dispersion agree on the sign, and span 0.78 eV, or 18% of r²SCAN+rVV10's value. RPBE, without dispersion, has the same sign as r²SCAN+rVV10.", "zero_point_term_to_add_eV": {"r²SCAN+rVV10": 0.0}}, {"quantity": "reaction energy to the lowest product found", "definition": "The same equation's energy, to the lowest product of a separate search over sites and conformers, which a learned potential proposed and DFT relaxed. No path to that product was calculated. This case's series take this value. Its route or site, before it relaxed: over one Ir atom. In it C78 is bonded to O79, Ir52, Ir64 and Ir49.", "eV": {"r²SCAN+rVV10": -3.69, "rev-vdW-DF2": -3.17, "RPBE": -1.38}, "agreement": "The slab's 2 methods with dispersion agree on the sign, and span 0.52 eV, or 14% of r²SCAN+rVV10's value. RPBE, without dispersion, has the same sign as r²SCAN+rVV10."}], "notes": ["In rev-vdW-DF2 the atoms' moments differ much from r²SCAN+rVV10's in the path's end."], "states": {"about": "All of these are r²SCAN+rVV10's, unless a key names another method. An atom's number is its place in the cell, and a bonded neighbour is any atom within about 1.3 times the sum of the covalent radii, which at a saddle can be a mere contact. Energies count from the surface before the step, with any arriving gas far away. Atoms' moments are Hirshfeld's. Where a molecule has no bound empty level, its LUMO is a state of its box. A d band's centre is taken from 10 eV below the Fermi level to 5 eV above. The dipole is the whole cell's, and is positive where its positive end is on top.", "in_order": [{"state": "the surface before the step", "is": "a minimum", "bonded_neighbours_Å": {"Ir51": "9 Ir at 2.68 to 2.71", "Ir52": "9 Ir at 2.68 to 2.71"}, "bader_charges_e": {"Ir51": -0.07, "Ir52": -0.07}, "work_function_eV": 5.63, "d_band_centres_from_the_fermi_level_eV": {"Ir51": -2.39, "Ir52": -2.39}, "dipole_e_Å": 0.01}, {"state": "the arriving gas", "is": "a molecule of CoC₇H₅O₂", "lengths_Å": {"Co65–C78": 1.72}, "bonded_neighbours_Å": {"Co65": "C76 1.71, C78 1.72, C67 2.05, C69 2.07, C70 2.08, C68 2.09, C66 2.09", "C78": "O79 1.15, Co65 1.72"}, "bader_charges_e": {"Co65": 0.67, "C78": 0.97}, "homo_lumo_gap_eV": {"r²SCAN+rVV10": 3.02}}, {"state": "the path's start", "is": "no minimum, but the point from which DFT's free relaxation began, as the potential's search placed it", "energy_eV": -0.77, "lengths_Å": {"Co65–C78": 1.72, "Co65–Ir52": 4.16, "C78–Ir51": 3.75}}, {"state": "the path's end", "is": "a minimum", "energy_eV": -4.43, "lengths_Å": {"Co65–C78": 3.47, "Co65–Ir52": 3.65, "C78–Ir51": 3.18}, "bonded_neighbours_Å": {"Ir51": "9 Ir at 2.66 to 2.75", "Ir52": "C78 1.82, 9 Ir at 2.71 to 2.86", "Co65": "C70 2.08, C66 2.09, C69 2.10, C67 2.10, C68 2.12, Ir61 2.44, Ir64 2.47, Ir49 2.49", "C78": "O79 1.15, Ir52 1.82"}, "bader_charges_e": {"Ir51": -0.07, "Ir52": 0.13, "Co65": 0.64, "C78": 1.02, "sum over the atoms from the gas": 0.18}, "moments_muB": {"cell": 1.3, "Ir51": 0.0, "Ir52": 0.0, "Co65": 1.16, "C78": 0.0}, "work_function_eV": 4.92, "dipole_e_Å": 0.41, "other_bonds_since_the_reactants": "Ir49–Co65, Ir52–C78, Ir53–C76, Ir61–Co65 and Ir64–Co65 formed, and Co65–C76 parted"}]}, "structures": {"about": "Positions in Å of the reacting groups and the atoms that hold them, with the vacuum along +z. The slab is periodic in its plane, so two bonded atoms may be printed a cell apart. The minima and saddles are r²SCAN+rVV10's.", "the path's start": "Ir49 0.00 6.26 12.57; Ir51 2.71 1.56 12.57; Ir52 1.36 3.91 12.59; Ir53 2.71 6.26 12.57; Ir61 -2.71 6.26 12.57; Ir64 -1.36 3.91 12.57; Co65 1.31 3.27 16.71; C66 0.43 3.44 18.60; C67 0.27 4.64 17.85; C68 -0.48 4.35 16.67; C69 -0.76 2.97 16.65; C70 -0.18 2.40 17.84; H71 0.94 3.32 19.54; H72 0.66 5.60 18.14; H73 -0.76 5.07 15.90; H74 -1.29 2.43 15.88; H75 -0.20 1.36 18.10; C76 2.63 4.29 16.27; O77 3.53 4.98 16.05; C78 2.13 1.82 16.26; O79 2.68 0.84 16.04", "the path's end": "Ir49 -0.03 6.29 12.61; Ir51 2.73 1.54 12.56; Ir52 1.36 3.87 12.82; Ir53 2.72 6.29 12.79; Ir61 -2.73 6.28 12.59; Ir64 -1.38 3.90 12.62; Co65 -1.43 5.49 14.51; C66 -0.57 5.72 16.40; C67 -1.40 6.84 16.13; C68 -2.73 6.37 15.94; C69 -2.72 4.95 16.08; C70 -1.39 4.55 16.36; H71 0.49 5.75 16.57; H72 -1.07 7.86 16.04; H73 -3.59 6.98 15.69; H74 -3.57 4.30 15.94; H75 -1.05 3.53 16.50; C76 2.79 6.43 14.61; O77 2.83 6.52 15.76; C78 1.48 3.61 14.62; O79 1.58 3.42 15.75"}, "notes_on_the_results": {"doubts": ["Off the path, the search met a minimum at -3.41 eV in r²SCAN+rVV10, in which bonds have already changed (Ir51–Co65, Ir52–C76 and Ir56–Co65 formed, and Co65–C76 and Co65–C78 lengthened by over a fifth). So there may be an easier way, and no value counts from it.", "By the path's end, Ir49–Co65, Ir53–C76, Ir61–Co65 and Ir64–Co65 formed, and Co65–C76 parted too. The equation doesn't show that, and the energies include it."]}, "run_times": ["search for the step's paths with the learned potential PET-MAD and D3(BJ) (79 atoms): 1,252 s on 16 vCPUs (Intel Xeon).", "first guesses at the step's saddles with the learned potential PET-MAD and D3(BJ) (79 atoms): 291 s on 16 vCPUs (AMD EPYC).", "searches for saddles and their ends with a learned potential, and not DFT, 2 runs (79 atoms): 21 to 26 s each on one shared H100.", "relaxations with a learned potential, and not DFT, 2 runs (79 atoms): 53 to 54 s each on one shared H100.", "checks of the proposed structures with the learned potential PET-MAD and D3(BJ), 2 runs (79 atoms): 16 to 78 s each on 8 vCPUs (AMD EPYC, Intel Xeon).", "r²SCAN+rVV10 relaxation in our DFT code, with the learned potential PET-MAD choosing the steps, 7 runs (64 to 79 atoms): 152 to 528 s each on 16 vCPUs (AMD EPYC, Intel Xeon, Intel Xeon 6975P-C).", "r²SCAN+rVV10 single point in our DFT code, with a search for lower electronic states, 9 runs (64 to 79 atoms): 895 to 3,134 s each on 16 vCPUs (AMD EPYC, AMD EPYC 9755, Intel Xeon).", "r²SCAN+rVV10 relaxation of a molecule in our DFT code, with the learned potential PET-MAD choosing the steps (15 atoms): 84 s on 8 vCPUs (AMD EPYC).", "r²SCAN+rVV10 single point of a molecule in our DFT code, with a search for lower electronic states (15 atoms): 60 s on 8 vCPUs (AMD EPYC).", "r²SCAN+rVV10 search for saddles and their ends in our DFT code, with the learned potential PET-MAD choosing the steps (79 atoms): 2,804 s on 16 vCPUs (Intel Xeon 6975P-C).", "r²SCAN+rVV10 search for saddles and their ends in our DFT code, with the learned potential PET-MAD choosing the steps (79 atoms): 2,848 s on 32 vCPUs (Intel Xeon).", "r²SCAN+rVV10 single point in our DFT code, with a search for lower electronic states, 3 runs (79 atoms): 722 to 777 s each on 32 vCPUs (AMD EPYC 9755, Intel Xeon).", "search for the lowest product with the learned potential PET-MAD and D3(BJ) (79 atoms): 383 s on 16 vCPUs (AMD EPYC).", "r²SCAN+rVV10 relaxation in our DFT code, with the learned potential PET-MAD choosing the steps (79 atoms): 836 s on 32 vCPUs (Intel Xeon).", "rev-vdW-DF2 single point in our DFT code, with a search for lower electronic states, 2 runs (64 to 79 atoms): 443 to 772 s each on 16 vCPUs (AMD EPYC, Intel Xeon).", "RPBE single point in our DFT code, with a search for lower electronic states, 2 runs (64 to 79 atoms): 446 to 862 s each on 16 vCPUs (AMD EPYC, Intel Xeon).", "rev-vdW-DF2 single point of a molecule in our DFT code, with a search for lower electronic states (15 atoms): 50 s on 8 vCPUs (Intel Xeon).", "RPBE single point of a molecule in our DFT code, with a search for lower electronic states (15 atoms): 27 s on 8 vCPUs (Intel Xeon).", "rev-vdW-DF2 single points on 2 structures in our DFT code, with a search for lower electronic states (79 atoms): 431 s on 32 vCPUs (Intel Xeon).", "RPBE single points on 2 structures in our DFT code, with a search for lower electronic states (79 atoms): 1,062 s on 32 vCPUs (AMD EPYC 9755).", "r²SCAN+rVV10 force constants by finite differences in our DFT code, 2 runs (64 to 79 atoms): 335 to 10,178 s each on 16 vCPUs (AMD EPYC, Intel Xeon).", "r²SCAN+rVV10 force constants by finite differences in our DFT code (79 atoms): 10,844 s on 32 vCPUs (AMD EPYC 9755).", "r²SCAN+rVV10 force constants by finite differences in our DFT code (15 atoms): 753 s on 8 vCPUs (Intel Xeon)."]}